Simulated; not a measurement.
{"subject": "Diffusion of one In adatom on Si(111), with one CH₃ on each top Si atom", "series": ["Adatoms on Si(111), with one CH₃ on each top Si atom, in which the adatom changes"], "substrate": "The cell has C₉H₃₆Si₅₄ and one adatom, in 11.53 × 11.53 Å at 120°, and is 26.4 Å high. The slab was cut from the bulk crystal, with 3 bilayers and an H-capped back. The lowest bilayer and its H are held. Its lattice constants are r²SCAN+rVV10's. The clean slab was relaxed in each semilocal method, also from one random shake, which found nothing lower by over 0.02 eV.", "method": {"r²SCAN+rVV10": "Plane-wave PAW in the DFT code, with a cutoff of 510 eV (the middle of a smooth one), 2 × 2 k-points centred on Γ, Gaussian smearing of 0.01 eV extrapolated to zero, and a dipole correction. Spin is collinear, with a free moment. Each site and saddle is converged to 0.03 eV/Å on DFT's own forces, and each saddle's DFT curvature along its path is negative or nearly zero, unless a doubt says otherwise. Forces had an SCF tolerance of 1e-6 eV an atom, which is looser than the default. Each energy had the default, and the program's search for lower electronic states.", "rev-vdW-DF2": "Converged in the same way in the same cell, with a cutoff of 510 eV. Its points began at r²SCAN+rVV10's, and it had no search of its own for other sites or paths.", "PBEsol": "Converged in the same way in the same cell, with a cutoff of 510 eV. Its points began at r²SCAN+rVV10's, and it had no search of its own for other sites or paths.", "HSE06+D3(BJ)": "Single points on r²SCAN+rVV10's structures, at 510 eV, with the search for lower electronic states. D3 has its published weights, under which its coefficients can jump along a path, so the barriers are HSE06's without it. Only each route's highest saddle was repeated.", "search": "The learned potential PET-MAD-S v1.6.0 and then PET-OMat-S v1.0.0 and then PET-MAD-S v1.6.0, corrected to this case's 380 r²SCAN+rVV10 points, proposed the structures. From 8 unlike places it found 66 sites and traced 73 paths between sites. Exchange with the surface's atoms isn't covered. Those counts may include copies that differ only by a turn of a methyl group. Every energy here is DFT's, but which sites a saddle joins, and the stability of each point in other directions, rest on that corrected potential. Two uncorrected potentials also relaxed starts on and between the surface's caps. DFT tried 4 proposals of theirs, which gave no site under the lowest until then. Routes that stop at a minimum beneath the surface weren't sought.", "left_out": "The energies have no zero-point or thermal part, and no spin–orbit coupling. The cell is neutral, and the surface has no defects but those named."}, "known_errors": ["Against 87 measured barriers on flat faces, mostly of metals, r²SCAN+rVV10's median error is 26% (0.08 eV), more often too high than too low, which misses our mark of 20%. Between cases that share an adatom or a substrate and differ by over 0.1 eV, it has the right order in 169 of 186 pairs, with a mean error of 47% of the mean difference. The measurements have errors too, and those of different laboratories sometimes differ severalfold. Only 9 of them aren't on metals (Ge(001), Si(001), TiO2(110), graphene), and there the median error is 31% (0.09 eV), or 26% in PBEsol.", "Against 26 measured adsorption energies of metal atoms, nearly all on metals, r²SCAN+rVV10's median error is 26% (0.53 eV; always guessing the measured median gives 15%), and it binds too strongly in 21. That misses our mark of 10%.", "A harder search from other starts, begun on another potential, was made for 19 random cases of this sort (4 slower ones, on the less symmetric faces above all, had not ended, and may do worse). It changed 1 of 18 barriers by over 0.03 eV (+0.12 eV), and 3 more had a value in only one of the searches. Rearranged structures are only met by chance, and it met one over 0.1 eV below the usual search's lowest in 4 of those cases. In one its lowest site was 0.1 eV (3%) lower.", "Thicker or wider slabs of this sort weren't tried with an adatom."], "meanings": "An adsorption energy is from the clean slab and the free atom, and is negative where the atom binds. A barrier for hopping is the highest saddle on the lowest route that was found from the adatom's lowest site to a copy of it, less that site's energy. A structure counts as rearranged, and not as a site, if an atom of the slab has left its place, or if the adatom lies over 2 Å below where it would touch the slab from above (by covalent radii). The capping C isn't counted in that height, so a site may lie between the caps or under them. At a site no such C has come off the slab. Hydrogen isn't counted in that height, and at a site the hydrogens may have turned, and one may have left its atom, by up to 4.2 Å.", "doubts": ["Some of these results are doubtful; see the notes after them."], "energies_eV": {"adsorption energy": {"r²SCAN+rVV10": -0.275, "rev-vdW-DF2": -0.25, "PBEsol": -0.222, "HSE06+D3(BJ)": -0.386}, "adsorption energy in a structure with a surface bond to H opened": {"r²SCAN+rVV10": 0.454, "rev-vdW-DF2": 0.676, "PBEsol": 0.507}}, "not_found": ["r²SCAN+rVV10 has no barrier for hopping in the easiest direction, as its search ended with no route whose site and highest saddle it had both matched to converged ones."], "agreement_between_methods": ["The adsorption energy spans 0.164 eV among these 4 methods, or 58% of their mean size.", "The adsorption energy in a structure with a surface bond to H opened spans 0.222 eV among these 3 methods, or 41% of their mean size.", "They agree on the sign of each energy that more than one of them gives."], "sites_and_saddles_in_r²SCAN+rVV10": {"lowest site": {"nearest_neighbours_A": "1 H at 2.73, 1 H at 2.94, 1 H at 2.98, 1 C at 3.41, 1 H at 3.46, 1 C at 3.48", "height_over_the_clean_slab's_outermost_atom_A": 2.47, "most_displaced_atom_of_the_slab_but_any_H_that_keeps_its_bond": "C, by 0.03 Å", "adatom's_Bader_charge_e": 0.07, "adatom's_Hirshfeld_moment_muB": 0.81, "cell's_moment_muB": 1.0, "highest_filled_and_lowest_empty_level_at_the_sampled_k_points_from_the_vacuum_eV": {"r²SCAN+rVV10": [-3.02, -2.87], "HSE06+D3(BJ)": [-3.12, -2.72]}, "atoms_around_the_adatom_A": "In 0.00 0.00 0.00; H -0.93 -0.29 -2.55; H 1.27 -0.91 -2.49; H 1.41 0.86 -2.49; C 1.85 -0.07 -2.86; H -2.26 0.88 -2.46; C -1.95 -0.08 -2.88; H -0.45 -2.50 -2.43; H -0.65 2.47 -2.45; H -2.60 -0.87 -2.47; H 2.86 -0.15 -2.45; H 0.97 3.16 -2.47"}, "structure with a surface bond to H opened": {"found": "Apart from the search, by a relaxation that began with the atom inside such a bond. Here one C–H bond has gone from 1.09 to 3.43 Å, with that H 1.77 Å from the adatom. Any other method relaxed this structure.", "nearest_neighbours_A": "1 H at 1.77, 1 C at 2.22", "height_over_the_clean_slab's_outermost_atom_A": 1.33, "most_displaced_atom_of_the_slab_but_any_H_that_keeps_its_bond": "H, by 2.70 Å, with its neighbours 1 In at 1.77 Å", "adatom's_Hirshfeld_moment_muB": 0.61, "atoms_around_the_adatom_A": "In 0.00 0.00 0.00; H -0.50 1.52 0.76; C 1.45 0.11 -1.68; H -1.95 -0.76 -1.43; H 1.99 1.03 -1.41; H 2.12 -0.73 -1.46; H -2.12 1.03 -1.38; H -0.25 -2.39 -1.32; H 0.03 2.70 -1.36; C -2.55 0.10 -1.76; H -3.53 -0.02 -1.29; Si 1.23 0.10 -3.56; C -0.69 -3.30 -1.74; H -1.63 3.29 -1.31; C -0.64 3.47 -1.74; H -1.70 -3.39 -1.34; H 2.17 -3.29 -1.31; H 2.19 3.30 -1.32"}}, "clean_surface": {"band_edges_on_a_Γ_centred_3x3_mesh_from_the_vacuum_eV": {"r²SCAN+rVV10": [-3.96, -2.72], "HSE06+D3(BJ)": [-4.23, -2.56]}, "the_same_at_the_k_points_of_the_adatom's_runs,_which_can_miss_the_edges": {"r²SCAN+rVV10": [-3.96, -2.73], "HSE06+D3(BJ)": [-4.23, -2.56]}}, "free_atom": {"moment_muB": {"r²SCAN+rVV10": 1.0, "rev-vdW-DF2": 1.0, "PBEsol": 1.0, "HSE06+D3(BJ)": 1.0}}, "notes_on_the_results": {"doubts": ["The search's lowest site opens no bond of the surface's caps. A separate start, with the atom inside one of the surface's bonds to H, ended with one C–H bond open, 0.73 eV higher in r²SCAN+rVV10. That is only a local minimum, and other such structures, which can be far lower, weren't sought.", "The search in r²SCAN+rVV10 stopped at its limit of paths or time, with rival routes untraced, so a barrier may be too high."]}, "run_times": ["r²SCAN+rVV10 relaxation of a clean slab (99 atoms): 86 s on 16 vCPUs (AMD EPYC).", "search for sites and paths on the learned potential PET-MAD-S v1.6.0 (100 atoms): 245 s on 8 vCPUs (Intel Xeon).", "r²SCAN+rVV10 single points that steer the search in the DFT code, 27 runs (100 atoms): 57 to 830 s each on 16 vCPUs (AMD EPYC, AMD EPYC 9755, Intel Xeon).", "search for sites and paths on the learned potential PET-OMat-S v1.0.0, corrected to the DFT points so far (100 atoms): 13,917 s on 8 vCPUs (AMD EPYC).", "search for sites and paths on the learned potential PET-MAD-S v1.6.0, corrected to the DFT points so far, 10 runs (100 atoms): 6,645 to 17,655 s each on 16 vCPUs (AMD EPYC).", "r²SCAN+rVV10 points that settle a minimum, and its search for lower states, in the DFT code (100 atoms): 1,333 s on 16 vCPUs (Intel Xeon).", "r²SCAN+rVV10 points that settle a saddle, and its search for lower states, in the DFT code, 3 runs (100 atoms): 370 to 725 s each on 16 vCPUs (AMD EPYC).", "r²SCAN+rVV10 points that settle a minimum, and its search for lower states, in the DFT code, 14 runs (100 atoms): 42 to 267 s each on one H100.", "search for sites between the caps, on the learned potential PET-MAD-S v1.6.0 (100 atoms): 96 s on 16 vCPUs (AMD EPYC).", "search for sites between the caps, on the learned potential PET-OMat-S v1.0.0 (100 atoms): 302 s on 16 vCPUs (AMD EPYC).", "r²SCAN+rVV10 single points that steer the search in the DFT code, 78 runs (100 atoms): 9 to 42 s each on one H100.", "r²SCAN+rVV10 points that settle a saddle, and its search for lower states, in the DFT code, 15 runs (100 atoms): 40 to 120 s each on one H100.", "r²SCAN+rVV10 single point of a clean slab, with the search for lower states, in the DFT code (99 atoms): 66 s on 16 vCPUs (AMD EPYC).", "r²SCAN+rVV10 states of a free atom in the DFT code (1 atoms): 201 s on 8 vCPUs (AMD EPYC).", "r²SCAN+rVV10 single point of a clean slab, for its band edges, in the DFT code (99 atoms): 8 s on one H200.", "rev-vdW-DF2 relaxation of a clean slab, 2 runs (99 atoms): 27 to 141 s each on 16 vCPUs (AMD EPYC).", "rev-vdW-DF2 points that settle a minimum, and its search for lower states, in the DFT code, 2 runs (100 atoms): 38 to 39 s each on one H100.", "PBEsol relaxation of a clean slab, 2 runs (99 atoms): 20 to 105 s each on 16 vCPUs (AMD EPYC, Intel Xeon).", "PBEsol points that settle a minimum, and its search for lower states, in the DFT code, 2 runs (100 atoms): 34 to 35 s each on one H100.", "rev-vdW-DF2 single point of a clean slab, with the search for lower states, in the DFT code (99 atoms): 82 s on 16 vCPUs (AMD EPYC).", "rev-vdW-DF2 states of a free atom in the DFT code (1 atoms): 142 s on 8 vCPUs (AMD EPYC).", "PBEsol single point of a clean slab, with the search for lower states, in the DFT code (99 atoms): 137 s on 16 vCPUs (Intel Xeon).", "PBEsol states of a free atom in the DFT code (1 atoms): 118 s on 8 vCPUs (AMD EPYC).", "HSE06+D3(BJ) single point of a clean slab, with the search for lower states, in the DFT code (99 atoms): 576 s on 32 vCPUs (AMD EPYC 9755).", "HSE06+D3(BJ) states of a free atom in the DFT code (1 atoms): 234 s on 8 vCPUs (AMD EPYC).", "HSE06+D3(BJ) single point of a clean slab, for its band edges, in the DFT code (99 atoms): 78 s on 32 vCPUs (AMD EPYC 9755).", "HSE06+D3(BJ) single points, with the search for lower states, in the DFT code (100 atoms): 30 s on one H100."]}